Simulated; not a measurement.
{"formula": "Mg2Cu4Zn3", "space_group": "C2/m", "property": "plasma frequency and Fermi velocity", "method": {"name": "r²SCAN", "program": "The DFT code and BoltzTraP2 26.3.1", "known_error": "In our tests on 28 metals, its plasma frequencies missed the measured ones by 13% in the median and were mostly too high, most of all in the magnets Fe and FeSn, at 1.7 and 2.6 times the measured."}, "notes": ["BoltzTraP2 interpolated the bands from 9606 irreducible k-points. The sums over the Fermi surface are at 300 K, without spin–orbit coupling. The plasma frequency is Drude's, unscreened. All electrons are taken to have one mean free path λ, which isn't calculated. Correlations that make electrons heavier are left out."], "values": {"plasma_frequency_eV": 7.88, "rms_fermi_velocity_1e5_m_per_s": 11.6, "resistivity_times_mean_free_path_1e-16_ohm_m2": 9.45, "lowest_plasma_frequency_eV": 7.43, "highest_plasma_frequency_eV": 8.24, "resistivity_times_mean_free_path_along_best_axis_1e-16_ohm_m2": 8.67, "resistivity_times_mean_free_path_along_worst_axis_1e-16_ohm_m2": 10.5}, "structure": {"cell": {"a": 12.427, "b": 4.284, "c": 4.957, "beta": 110.18}, "sites": [["Mg", "4i", 0.3385, 0, 0.6784], ["Cu", "4i", 0.2242, 0, 0.0955], ["Cu", "4i", 0.4399, 0, 0.232], ["Zn", "2a", 0, 0, 0], ["Zn", "4i", 0.1074, 0, 0.582]], "relaxed_in": "r²SCAN", "starting_structure": "a calculated one from the Alexandria database"}, "ground_state": {"method": "r²SCAN", "program": "dft", "energy_above_hull_meV_per_atom": 102, "magnetic_order": "none"}, "notes_on_the_results": {"notes": ["The plasma frequency is 8.24 eV along b, 7.94 at 19° from the normal to the ab plane and 7.43 at 19° from a, with a root mean square of 7.88. On their own k-mesh, these sums have 0.24 states per eV and atom at the Fermi level.", "The resistivity times λ is 8.67 × 10⁻¹⁶ Ω m² along b, 9.34 at 22° from the normal to the ab plane and 10.5 at 3° from [10−1], with a harmonic mean of 9.45."]}, "run_times": {"this_property": ["r²SCAN single point with band energies, 17 runs (9 atoms, 360 k-points): from 9 s (bands at 320 k-points) to 37 s (bands at 1,372 k-points) on 16 vCPUs, summing to 5.6 min.", "BoltzTraP2, band interpolation and Boltzmann transport, 3 runs (9 atoms, 5 bands): from 10 s (440 irreducible k-points) to 16 s (1,278 irreducible k-points) on 4 vCPUs (Intel Xeon), summing to 39 s.", "BoltzTraP2, band interpolation and Boltzmann transport, 2 runs (9 atoms, 5 bands): 51 s (3,365 irreducible k-points) and 4.3 min (9,606 irreducible k-points) on 32 vCPUs.", "Together these used 4.3 vCPU-hours."]}}